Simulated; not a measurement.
{"material": "amorphous Si₆₂B₂₈Ca₁₀ oxynitride with 58% N", "family": "silicate glasses and oxynitrides", "design": {"base": "Si", "second": "Ca", "second_percent": 10, "third": "B", "third_percent": 28, "fourth": null, "fourth_percent": 0, "nitrogen": 58}, "nominal_atomic_percent": {"B": 11.84, "Ca": 4.23, "N": 33.47, "O": 24.24, "Si": 26.22}, "method": "One cell of this glass, which learned potentials quenched from the melt and DFT then relaxed. One cell's values scatter about the glass's. Springs kept the hot anions from pairing. So fast a quench leaves more disorder than a real glass has, and the composition may really crystallise or unmix. VASP then calculated the cells in r²SCAN+rVV10 at one k-point, without spin. A cell counts as relaxed if no force is over 0.15 eV/Å. A learned potential proposes how the ions follow a strain or a field, and directions in which it slides are pinned. That can leave one cell's modulus a fifth too high. The moduli are Voigt's averages, an upper bound. Neighbours are counted within 1.32 times the cation's usual distance to its three nearest anions, and their means are over the cations. The mean bond length averages each kind of bond's median. The formation energy is from the elements' crystals and molecules, whose runs had their own cutoff and k-meshes, with no correction. The electrons' responses are plain r²SCAN's. The spectrum is of independent electrons on a finer mesh, with the empty bands raised by HSE06's shift. Tauc's line is fitted where α is 30,000 to 200,000 per cm, and no gap is given where it ends well below the cells' lowest transitions. The index is at 633 nm, from ε∞ in a finite field, with that spectrum's dispersion.", "check_against_measurements": {"summary": "Against measurements on dense films and bulk glasses of oxides and oxynitrides, this method's mean error, and its root-mean-square error in a change, were: density 1% low and 5% (45 cases); Young's modulus 18% low and 21% (29 cases); index 1% high and 3% (34 cases); dielectric constant κ 3% low and 37% (76 cases); Tauc gap 13% low and 23% (31 cases, and 1 with no value). Over amorphous materials of all sorts, they were 1% high and 2% for 50 bond lengths, and 1% high and 13% for 53 coordination numbers. No formation energy or thermal conductivity was compared.", "properties": {"density": {"bar": "met", "least_change_taken_as_resolved": "12%"}, "Young's modulus": {"bar": "missed, with an error in a change of 21% (23% among films), against a bar of 11% and 64% for predicting no change", "least_change_taken_as_resolved": "26%"}, "refractive index": {"bar": "missed, with an error in a change of 4.1% among films, against a bar of 3.5% and 19% for predicting no change", "least_change_taken_as_resolved": "7%"}, "dielectric constant κ": {"bar": "missed, with an error in a change of 37% (45% among films), against a bar of 15% and 90% for predicting no change", "least_change_taken_as_resolved": "57%"}, "Tauc gap": {"bar": "missed, with an error in a change of 23%, against a bar of 9% and 39% for predicting no change", "least_change_taken_as_resolved": "26%"}, "mean bond length": {"bar": "missed, with an error in a change of 2.7% among films, against a bar of 2% and 22% for predicting no change", "least_change_taken_as_resolved": "4%"}, "mean coordination number": {"bar": "missed, with an error in a change of 13% (15% among films), against a bar of 10% and 69% for predicting no change", "least_change_taken_as_resolved": "17%"}}}, "caution": "Some of these results are doubtful; see the notes after them.", "atoms_in_the_cell": {"B": 12, "Ca": 5, "N": 34, "O": 24, "Si": 26}, "density_g_per_cm3": 2.561, "youngs_modulus_gpa": 126.957, "mean_coordination": 3.93, "mean_bond_length_angstrom": 1.784, "formation_energy_ev_per_atom": -1.773, "static_dielectric_constant": 6.898, "refractive_index": 1.775, "tauc_gap_ev": 4.745, "bulk_modulus_gpa": 95.765, "shear_modulus_gpa": 49.63, "electronic_dielectric_constant": 3.08, "hse06_gap_between_levels_at_gamma_ev": 4.544, "failures": [], "structure_from_the_learned_potential": {"cubic_cell_side_angstrom": 10.761, "positions_angstrom": {"B": [[9.326, 10.494, 9.821], [7.112, 2.213, 5.956], [0.767, 1.608, 3.176], [10.159, 3.544, 3.017], [7.672, 1.644, 10.349], [5.072, 10.397, 2.092], [6.59, 1.349, 8.166], [9.826, 7.948, 4.416], [4.057, 2.256, 4.154], [10.617, 6.373, 2.883], [10.356, 5.421, 4.624], [6.657, 6.068, 2.153]], "Ca": [[1.828, 2.062, 9.168], [3.989, 10.502, 6.632], [9.022, 9.555, 6.495], [2.084, 7.578, 5.14], [4.058, 5.518, 2.678]], "N": [[6.083, 1.899, 6.94], [3.8, 10.053, 2.391], [10.561, 8.15, 7.746], [6.893, 4.541, 2.3], [10.427, 4.956, 3.23], [8.439, 9.126, 1.833], [7.714, 5.35, 4.82], [2.314, 9.884, 4.805], [1.656, 9.191, 0.807], [10.07, 4.846, 5.938], [2.606, 8.417, 7.299], [6.086, 6.839, 3.157], [3.637, 6.263, 9.007], [0.092, 1.155, 4.369], [6.239, 0.077, 1.819], [5.299, 3.768, 8.707], [8.523, 1.782, 6.223], [7.555, 4.551, 10.198], [8.168, 0.178, 4.175], [4.284, 1.019, 4.584], [9.955, 9.276, 10.272], [10.686, 6.813, 4.35], [10.637, 2.791, 7.91], [1.054, 6.976, 10.014], [1.91, 0.855, 2.712], [8.374, 8.046, 4.421], [10.62, 7.278, 1.754], [5.288, 8.468, 7.987], [8.973, 2.981, 3.606], [9.032, 7.054, 10.277], [3.601, 3.436, 3.789], [7.673, 2.133, 8.882], [8.329, 0.432, 10.674], [10.341, 9.265, 4.147]], "O": [[3.529, 1.765, 7.786], [7.775, 4.284, 7.398], [8.274, 6.764, 7.016], [2.682, 0.508, 0.038], [0.483, 10.281, 6.5], [3.581, 8.936, 9.749], [6.831, 6.58, 0.871], [6.653, 6.553, 8.873], [3.057, 5.761, 4.771], [4.997, 4.507, 0.416], [7.587, 8.934, 8.021], [4.197, 3.961, 6.351], [6.184, 7.382, 5.896], [1.663, 3.686, 5.879], [6.723, 2.881, 4.82], [6.873, 2.334, 0.471], [6.634, 9.161, 10.498], [2.527, 6.624, 1.646], [2.654, 4.262, 9.856], [1.136, 5.196, 7.946], [6.03, 0.255, 8.722], [1.462, 10.289, 8.811], [0.38, 2.737, 2.493], [9.536, 0.335, 8.538]], "Si": [[8.671, 9.54, 3.513], [3.753, 7.912, 8.447], [7.035, 3.845, 8.753], [7.564, 6.269, 10.204], [4.652, 2.837, 7.382], [2.395, 10.555, 1.525], [9.434, 8.188, 0.829], [7.372, 10.098, 0.906], [7.008, 6.924, 4.527], [6.31, 9.41, 8.952], [9.122, 1.483, 4.53], [6.773, 7.491, 7.457], [2.29, 9.796, 10.105], [6.583, 3.93, 0.722], [1.975, 5.743, 9.213], [0.468, 4.06, 6.941], [1.109, 9.166, 7.588], [10.318, 7.767, 9.326], [9.277, 1.839, 7.803], [4.268, 4.767, 9.692], [8.476, 5.316, 6.343], [7.55, 3.946, 3.832], [3.064, 4.233, 5.2], [3.128, 0.114, 3.772], [1.406, 7.458, 0.932], [0.696, 10.357, 4.858]]}}, "structure_relaxed_by_dft": {"cubic_cell_side_angstrom": 10.759, "positions_angstrom": {"B": [[9.318, 10.492, 9.83], [7.09, 2.199, 5.955], [0.758, 1.618, 3.176], [10.127, 3.542, 3.014], [7.649, 1.642, 10.346], [5.068, 10.384, 2.102], [6.586, 1.344, 8.169], [9.878, 7.928, 4.403], [4.134, 2.265, 4.142], [10.624, 6.356, 2.872], [10.362, 5.423, 4.617], [6.653, 6.073, 2.159]], "Ca": [[1.787, 2.033, 9.144], [4.011, 10.53, 6.64], [9.02, 9.498, 6.51], [2.188, 7.625, 5.039], [4.05, 5.501, 2.67]], "N": [[6.069, 1.899, 6.948], [3.792, 10.047, 2.401], [10.554, 8.144, 7.747], [6.867, 4.532, 2.314], [10.375, 4.958, 3.21], [8.417, 9.118, 1.839], [7.692, 5.338, 4.836], [2.327, 9.95, 4.848], [1.656, 9.201, 0.803], [10.06, 4.845, 5.925], [2.609, 8.415, 7.265], [6.081, 6.839, 3.169], [3.633, 6.261, 8.992], [0.082, 1.159, 4.366], [6.231, 0.087, 1.844], [5.299, 3.763, 8.715], [8.501, 1.782, 6.219], [7.56, 4.538, 10.215], [8.162, 0.151, 4.197], [4.339, 1.018, 4.562], [9.942, 9.275, 10.283], [0.0, 6.802, 4.347], [10.634, 2.782, 7.882], [1.068, 6.974, 10.026], [1.91, 0.866, 2.716], [8.417, 8.011, 4.403], [10.599, 7.278, 1.75], [5.291, 8.455, 7.981], [8.948, 2.973, 3.608], [9.025, 7.051, 10.261], [3.645, 3.439, 3.79], [7.672, 2.129, 8.88], [8.313, 0.434, 10.679], [10.37, 9.256, 4.114]], "O": [[3.509, 1.768, 7.783], [7.788, 4.294, 7.422], [8.281, 6.776, 7.023], [2.698, 0.511, 0.029], [0.453, 10.263, 6.491], [3.585, 8.931, 9.724], [6.85, 6.577, 0.879], [6.649, 6.531, 8.87], [3.084, 5.761, 4.76], [4.996, 4.529, 0.417], [7.578, 8.942, 8.035], [4.19, 3.972, 6.366], [6.21, 7.401, 5.893], [1.663, 3.694, 5.848], [6.694, 2.869, 4.815], [6.815, 2.327, 0.45], [6.616, 9.161, 10.506], [2.493, 6.663, 1.733], [2.65, 4.261, 9.855], [1.132, 5.188, 7.944], [6.008, 0.259, 8.732], [1.461, 10.269, 8.801], [0.355, 2.734, 2.478], [9.53, 0.335, 8.537]], "Si": [[8.685, 9.524, 3.514], [3.751, 7.905, 8.418], [7.037, 3.839, 8.764], [7.567, 6.257, 10.202], [4.647, 2.838, 7.39], [2.398, 10.563, 1.523], [9.412, 8.18, 0.835], [7.353, 10.1, 0.915], [7.023, 6.923, 4.525], [6.287, 9.415, 8.957], [9.105, 1.475, 4.532], [6.778, 7.492, 7.465], [2.298, 9.79, 10.097], [6.575, 3.927, 0.733], [1.971, 5.743, 9.207], [0.466, 4.062, 6.92], [1.107, 9.153, 7.566], [10.318, 7.769, 9.329], [9.268, 1.832, 7.789], [4.267, 4.773, 9.683], [8.476, 5.318, 6.351], [7.526, 3.938, 3.845], [3.079, 4.229, 5.191], [3.141, 0.142, 3.78], [1.393, 7.469, 0.948], [0.693, 10.367, 4.855]]}}, "notes_on_the_results": {"known_limit": "Over the 6 cells of amorphous Si₆₂B₂₈Ca₁₀ oxynitride with 58% N, 7 of the 72 B atoms have only two neighbours. The learned potential's fast quench often leaves such atoms, so boron's coordination here, and the properties that depend on it, needn't be a real glass's."}, "run_times": ["melt and quench on the learned potential PET-MAD-S 1.6 (with VASP's single points, to correct its pressure), 6 runs (101 to 102 atoms): 5,430 to 7,008 s each on 4 vCPUs (AMD EPYC).", "r²SCAN+rVV10 relaxation in VASP, 6 runs (101 to 102 atoms): 350 to 655 s each on 16 vCPUs (AMD EPYC, Intel Xeon).", "r²SCAN response to a field in VASP, 4 runs (101 to 102 atoms): 1,300 to 1,576 s each on 16 vCPUs (AMD EPYC, Intel Xeon).", "r²SCAN+rVV10 force constants in VASP, 4 runs (101 to 102 atoms): 438 to 609 s each on 16 vCPUs (AMD EPYC, Intel Xeon).", "r²SCAN+rVV10 elastic constants in VASP, 6 runs (101 to 102 atoms): 497 to 1,088 s each on 16 vCPUs (AMD EPYC, Intel Xeon).", "HSE06 levels in VASP, 4 runs (101 to 102 atoms): 98 to 157 s each on 16 vCPUs (AMD EPYC).", "r²SCAN optical spectrum in VASP, 4 runs (101 to 102 atoms): 353 to 1,262 s each on 16 vCPUs (AMD EPYC, Intel Xeon)."]}